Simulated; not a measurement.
{"formula": "NiRhTeO6", "space_group": "P4_2nm", "property": "piezoelectric response", "method": {"name": "PBEsol+U (U = 6.2 eV on Ni and 3.5 eV on Rh), from the Berry phases and stresses of strained cells, the Born charges and the vibrations at Γ, at 0 K, in its magnetic order", "program": "dft", "known_error": "In our tests of r²SCAN on three crystals like wurtzite, d₃₃ was 2 to 20% from the measured one, and a soft crystal's coefficients, or those whose electrons' and atoms' parts largely cancel, can be much further off; none of those tests was on a magnet or was in PBEsol+U."}, "notes": ["The coefficients are the independent ones of one domain, in Voigt's notation, with x along a and y in the plane of a and b. e is for a held strain, and d for a free crystal. Both change sign in the inverted crystal.", "The values leave out spin–orbit coupling.", "The remaining notes are on the crystal's structure and ground state.", "The magnetic orders were compared without spin–orbit coupling, which is strong on Rh, and can change which is lowest.", "r²SCAN+U can choose the wrong magnetic order, or give one to a crystal that really has none."], "caution": "Some of these results are doubtful; see the notes after them.", "values": {"largest_longitudinal_e_C_per_m2": 0.33, "largest_longitudinal_d_pC_per_N": 2.1, "largest_shear_d_pC_per_N": 5.3, "size_of_hydrostatic_d_pC_per_N": 0.1, "largest_longitudinal_g_mV_m_per_N": 12.4, "largest_thickness_coupling_k2_percent": 0.3, "largest_shear_thickness_coupling_k2_percent": 1.4, "largest_clamped_film_e31f_C_per_m2": 0.64, "largest_harvesting_figure_GPa": 2.5, "e_C_per_m2": {"e15": 0.46, "e31": 0.05, "e33": -0.26}, "d_pC_per_N": {"d15": 5.3, "d31": 0.4, "d33": -0.9}, "elastic_constants_GPa": {"C11": 251, "C12": 186, "C13": 143, "C33": 420, "C44": 86.9, "C66": 190}}, "structure": {"cell": {"a": 4.571, "c": 9.202}, "sites": [["Ni", "2a", 0, 0, 0], ["Rh", "2a", 0, 0, 0.3333], ["Te", "2a", 0, 0, 0.667], ["O", "4c", 0.1907, 0.1907, 0.5031], ["O", "4c", 0.1962, 0.1962, 0.8298], ["O", "4c", 0.2003, 0.2003, 0.1677]], "relaxed_in": "r²SCAN+U (U = 2.4 eV on Ni)", "starting_structure": "a calculated one from the Alexandria database"}, "ground_state": {"method": "r²SCAN+U", "program": "dft", "energy_above_hull_meV_per_atom": 20, "magnetic_order": "ferromagnetic", "kind_of_order_is_decided_in_this_method": false}, "notes_on_the_results": {"notes": ["In r²SCAN+U the gap is under 0.3 eV, so the crystal was relaxed again in PBEsol+U, with a U of 6.2 eV on Ni and 3.5 eV on Rh. These results are for that crystal, and the structure that is given is the one from which it began. The new cell is 0.2% larger, and its gap on the k-mesh is 0.47 eV. Part of any difference from a crystal whose values are in another functional is then the functional's.", "The longitudinal e is largest in size along any direction 59° from c, at +0.33 C/m². Of that, +0.03 comes from the electrons with the atoms held, and +0.30 from the atoms' shifts.", "A plate's most nearly longitudinal thickness vibration has a coupling k² of up to 0.3%, with the plate's normal along (x, y, z) = (0.89, 0.00, 0.45). Along it, the static permittivity with the cell held is 18.8, and the stiffness against stretching is 280 GPa. A shear thickness vibration's k² is up to 1.4%, with the normal along any direction normal to c. Its motion is along (x, y, z) = (0.00, 0.00, 1.00) if the normal lies along x, with an e of 0.46 C/m² in size and a stiffness at zero field of 86.9 GPa. The static permittivity along that normal is 19.4.", "In a film that its substrate holds in the plane, the transverse coefficient e₃₁,f, which is the charge on its faces for a stretch in the plane, is up to 0.64 C/m² in size, with the film's normal along any direction 61° from c. With that normal, e₃₁,f is −0.64 C/m² for a stretch along (x, y, z) = (−0.49, 0.00, 0.87) if the normal lies between x and z, against −0.13 for one across that. Of the −0.64, −0.10 comes from the electrons with the atoms held, and −0.54 from the atoms' shifts. The harvesting figure e₃₁,f²/ε is up to 2.5 GPa, with the normal along any direction 60° from c, where the film's relative permittivity is 18.8.", "In size, the largest longitudinal d is 2.1 pC/N, along any direction 58° from c. The largest voltage coefficient g of a plate with electrodes on its faces, which is d over the free crystal's permittivity, both along its normal, is 12.4 mV m/N, along any direction 56° from c. The largest shear coefficient of any cut is 5.3 pC/N in size, with the field along any direction normal to c, and the shear in a plane that contains the field. The hydrostatic coefficient, which is the polarisation that an equal pressure on all sides gives, is 0.1 pC/N in size. For a field along the polar axis, in whichever sense gives the larger result, the least of the three principal strain coefficients is −0.4 pC/N. That is no further from zero than its error of 0.8 pC/N, so its sign isn't settled.", "The remaining notes are on the crystal's structure and ground state.", "The magnetic order is undecided, since the lowest states are too close to rank with confidence.", "The gap depends on the order: in r²SCAN+U and on the same k-points, another state, with opposed spins and no net moment, has a gap that is 0.07 eV wider.", "The crystal has moments on Rh, which has no U, and in our tests on such compounds so narrow a gap in r²SCAN+U was typically a seventh of HSE06's."]}, "run_times": {"this_property": ["PBEsol+U single point, 8 runs (18 atoms, spin-polarised): from 8 s (32 k-points, light settings) to 2.0 min (75 k-points) on 4 vCPUs, summing to 4.5 min.", "PBEsol+U search for the lowest filling of the orbitals, 2 runs (18 atoms, 16 k-points, spin-polarised, light settings): 11 s to 3.7 min each on 4 vCPUs (Intel Xeon).", "PBEsol+U relaxation (18 atoms, 100 k-points, spin-polarised, 6 steps): 70 s on 4 vCPUs (Intel Xeon Platinum 8175M).", "PBEsol+U single point with band energies (18 atoms, 192 k-points, bands at 75 k-points, spin-polarised): 59 s on 4 vCPUs (Intel Xeon 6975P-C).", "PBEsol+U single point with band energies (18 atoms, 192 k-points, bands at 17 k-points, spin-polarised): 11 s on 16 vCPUs (AMD EPYC).", "PBEsol+U DFPT Γ-point phonons, permittivity and Born charges with their ground state (18 atoms, 192 k-points, further k-points of its own for the field's response, spin-polarised): 3.6 min on 16 vCPUs (AMD EPYC).", "PBEsol+U single point with Berry-phase polarisation, 4 runs (18 atoms, 500 k-points, spin-polarised): 51 s to 3.1 min each on 4 vCPUs (Intel Xeon), summing to 8.0 min.", "PBEsol+U single point with Berry-phase polarisation (18 atoms, 500 k-points, spin-polarised): 65 s on 16 vCPUs (Intel Xeon Platinum 8488C).", "Together these used 2.5 vCPU-hours."]}}